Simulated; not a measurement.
{"formula": "KCdAsBr6", "space_group": "P312", "property": "spin–orbit splittings at the band edges", "method": {"name": "r²SCAN with spin–orbit coupling", "program": "dft", "known_error": "In our tests on 11 semiconductors with no atom heavier than tellurium, r²SCAN's split-off energies were typically 5% under the measured ones (in Carrier and Wei, arXiv:cond-mat/0403409), while its gaps are usually too narrow, and its spin splittings have had only one test against measurement (Sakano et al., arXiv:1205.3005)."}, "notes": ["The bands, and so the gap, were made self-consistent with spin–orbit coupling, with no atom moved.", "Coordinates of k are in the reciprocal axes of the conventional cell.", "The remaining notes are on the crystal's structure and ground state.", "The gap of a halide in r²SCAN+rVV10 is typically 25 to 35% too narrow, by our tests."], "structure": {"cell": {"a": 7, "c": 6.95}, "sites": [["K", "1a", 0, 0, 0], ["Cd", "1d", "1/3", "2/3", 0.5], ["As", "1f", "2/3", "1/3", 0.5], ["Br", "6l", 0.375, 0.0115, 0.7249]], "relaxed_in": "r²SCAN+rVV10", "starting_structure": "a calculated one from the Alexandria database"}, "values": {"r²SCAN_gap_without_the_coupling_eV": 3.25, "r²SCAN_gap_with_the_coupling_eV": 3.1, "valence_top_at": "near k = (0.1, 0.1, 0.48)", "conduction_bottom_at": "near k = (0.33, 0.33, 0.21)", "valence_spin_splitting_meV": 63, "conduction_spin_splitting_meV": 130}, "ground_state": {"method": "r²SCAN+rVV10", "program": "dft", "energy_above_hull_meV_per_atom": 50, "magnetic_order": "none"}, "notes_on_the_results": {"notes": ["Without the coupling, neither edge is a threefold level that lies clear of the other bands, so no split-off energy is given.", "Spins at the valence edge: the band's two branches lie 63 meV apart. The edge lies 0.188 Å⁻¹ from A, where time reversal makes them meet, and 34 meV higher than the band there. The mean of the two branches is higher at the edge too, and without the coupling the edge already lies 0.17 Å⁻¹ from A. So it has been moved by something besides the splitting, and no linear coefficient describes it. Close to A the band's branches part by 2αk, with α of 0.23 eV Å across [0 0 1] and 0.06 along it, which doesn't count as the edge's.", "Spins at the conduction edge: the band's two branches lie 126 meV apart, with their spins along [0 0 1]. The edge is a valley away from the k-points at which time reversal makes them meet, so it has no linear coefficient. Of such points the band comes nearest to the edge at A, 153 meV higher, near which its branches part by 2αk, with α of 0.25 eV Å in every direction."]}, "run_times": {"this_property": ["r²SCAN single point, 2 runs (9 atoms): 15 s (4×4×4 k-mesh) and 22 s (150 k-points) on 4 vCPUs (Intel Xeon).", "r²SCAN single point with band energies, 2 runs (9 atoms, 4×4×4 k-mesh): 13 s (bands at 25 k-points) and 32 s (bands at 36 k-points) on 4 vCPUs (Intel Xeon).", "r²SCAN+SOC single point with band energies (9 atoms, 4×4×4 k-mesh, with a search for the band edges over many further k-points): 30 s on 16 vCPUs (Intel Xeon).", "Together these used 13 vCPU-minutes."]}}